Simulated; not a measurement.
{"formula": "SrMgCr2O8", "space_group": "P-3m1", "property": "elastic stiffness", "method": {"name": "r²SCAN, from the stresses under strains of about 1% with the atoms relaxed, at 0 K", "program": "dft", "known_error": "In our tests of r²SCAN on semiconductors and insulators without moments, the bulk modulus was typically 6% from the measured one (167 crystals), and the shear modulus 4%, mostly too high (57)."}, "notes": ["The constants are the independent ones, in Voigt's notation, with x along a and y in the plane of a and b.", "The first three moduli are a polycrystal's, as Hill's means of Reuss's and Voigt's bounds, and they give the sound speeds and the Debye temperature. The hydrostatic bulk modulus is a single crystal's, in the limit of zero pressure. The minimum conductivity is Cahill's estimate of what vibrations alone would carry in the same solid fully disordered, at high temperature, and isn't the crystal's.", "An elastically stable crystal can still have unstable vibrations.", "The remaining notes are on the crystal's structure and ground state.", "In a chromate or an alkali metal's vanadate, the gap in r²SCAN can be too wide, as four were by 15 to 23% in our tests."], "values": {"bulk_modulus_GPa": 69.4, "shear_modulus_GPa": 26.4, "young_modulus_GPa": 70.2, "poisson_ratio": 0.33, "elastically_stable": true, "elastic_constants_GPa": {"C11": 124, "C12": 61.5, "C13": 43.2, "C33": 92.5, "C44": 26.0, "C14": 13.9}, "density_g_per_cm3": 3.28, "hydrostatic_bulk_modulus_GPa": 68.0, "bulk_modulus_bounds_GPa": [68.0, 70.8], "shear_modulus_bounds_GPa": [23.2, 29.6], "universal_anisotropy_index": 1.4, "bulk_over_shear_modulus": 2.63, "young_moduli_along_x_y_z_GPa": [72.2, 72.2, 72.4], "linear_compressibilities_along_x_y_z_per_TPa": [3.66, 3.66, 7.39], "longitudinal_sound_speed_km_per_s": 5.64, "transverse_sound_speed_km_per_s": 2.83, "mean_sound_speed_km_per_s": 3.18, "debye_temperature_K": 388, "minimum_lattice_thermal_conductivity_W_per_m_K": 1.1}, "structure": {"cell": {"a": 5.418, "c": 6.842}, "sites": [["Sr", "1a", 0, 0, 0], ["Mg", "1b", 0, 0, 0.5], ["Cr", "2d", "1/3", "2/3", 0.2312], ["O", "2d", "1/3", "2/3", 0.9947], ["O", "6i", 0.1671, 0.8329, 0.3063]], "relaxed_in": "r²SCAN", "starting_structure": "a calculated one from the Alexandria database"}, "ground_state": {"method": "r²SCAN", "program": "dft", "energy_above_hull_meV_per_atom": 22, "magnetic_order": "none"}, "run_times": {"this_property": ["r²SCAN relaxation in a fixed cell for the elastic constants, 4 runs (12 atoms, 135 k-points): from 9 s (4 steps) to 13 s (5 steps) on 16 vCPUs (AMD EPYC), summing to 45 s.", "r²SCAN relaxation in a fixed cell for the elastic constants (12 atoms, 135 k-points, 2 steps): 12 s on 4 vCPUs (AMD EPYC).", "Together these used 13 vCPU-minutes."]}}